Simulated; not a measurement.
{"formula": "CsYbF3", "space_group": "Pm-3m", "property": "surface energy and work function", "of": {"face": "(1 1 0)", "termination": "half a plane of F, with CsYbF at 1.62 Å beneath it as cut"}, "method": {"name": "r²SCAN on a slab", "program": "dft", "known_error": "In our r²SCAN tests, work functions were 0.2 eV too low on average and up to 0.7 (37 faces of 16 crystals), and five elements' mean surface energies within 21% of measurement; compounds' are untested."}, "notes": ["The surface stress is rough: in our test on one face of a metal, it went from 0.8 to 1.9 N/m with the mesh and the thickness.", "The cut leaves half of one plane on each side, and a face that ends in a whole plane can have very different values.", "The cut breaks 20.1 Cs–F (3.25 Å) and 6.7 Yb–F (2.30 Å) bonds per nm², for the two new faces together.", "The slab is bare and stoichiometric. A learned potential (PET-OMat) chose its cut, and r²SCAN relaxed it from the crystal's own positions, with its middle held. A reconstruction may have been missed, and no other thickness was tried.", "The values leave out spin–orbit coupling.", "The remaining notes are on the crystal's structure and ground state.", "r²SCAN binds trivalent Yb too weakly, by about 0.6 eV for each Yb atom beyond its usual error, and divalent YbCl₂ by 0.4, in our tests against measurement."], "caution": "Some of these results are doubtful; see the notes after them.", "structure": {"cell": {"a": 4.591}, "sites": [["Cs", "1a", 0, 0, 0], ["Yb", "1b", 0.5, 0.5, 0.5], ["F", "3c", 0, 0.5, 0.5]], "relaxed_in": "r²SCAN", "starting_structure": "a calculated one from the Materials Project", "slab": {"atoms": 50, "thickness_A": 16.2, "surface_cell": {"a": 6.49, "b": 9.18, "gamma": 90.0}}}, "values": {"surface_energy_J_per_m2": null, "work_function_eV": 2.12, "tensile_surface_stress_averaged_over_directions_N_per_m": 0.4, "outer_atoms_move_out_from_slab_middle_A": {"F": -0.28}}, "ground_state": {"method": "r²SCAN", "program": "dft", "energy_above_hull_meV_per_atom": 4, "magnetic_order": "none"}, "notes_on_the_results": {"notes": ["Those differ slightly, which adds to the error of any difference between the runs, and can by itself fail a check.", "Relaxed in a learned potential, the crystal would itself distort in this face's cell. That may have lowered the surface energy by up to 0.45 J/m², so it isn't given as a value. The slab's free planes may have distorted too, so its other values are less sure.", "Relaxing moves Cs atoms by up to 1.5 Å, so the values are of a face that has rearranged, and may no longer end as it was cut.", "Another cut of this face, which the learned potential puts about as low or lower, wasn't calculated to the end or failed a check.", "The remaining notes are on the crystal's structure and ground state.", "r²SCAN puts ytterbium's filled 4f states too high, which often closes a gap. In that functional the crystal's electrons nearly fill whole bands, so the real one may well be a semiconductor.", "Spin–orbit coupling takes the ground state's density of states at the Fermi level from 0.28 to 0.00 per eV per atom."]}, "run_times": {"this_property": ["The learned potential PET-OMat, first guess at the structure, which DFT may not use (5 atoms): 8 s on 4 vCPUs (Intel Xeon).", "The learned potential PET-OMat, screening and relaxations of candidate slabs, 3 runs (at most 112 atoms): from 97 s (1 face) to 4.8 min (7 faces) on 16 vCPUs, summing to 9.0 min.", "r²SCAN relaxation in a fixed cell, 6 runs (cell with vacuum): from 48 s (30 atoms, 36 k-points, 6 steps) to 3.6 min (60 atoms, 24 k-points, 11 steps) on 16 vCPUs, summing to 11 min.", "r²SCAN single point, 9 runs: from 8 s (10 atoms, 1,215 k-points) to 2.0 min (50 atoms, 60 k-points, cell with vacuum) on 16 vCPUs (AMD EPYC), summing to 7.7 min.", "r²SCAN single point, 2 runs (5 atoms): 30 s (2,025 k-points) and 36 s (2,160 k-points) on 4 vCPUs (AMD EPYC).", "r²SCAN single point (30 atoms, 81 k-points, cell with vacuum): 7.5 min on 16 vCPUs (AMD EPYC).", "Together these used 9.5 vCPU-hours.", "These runs were for 6 cuts of its faces together."]}}